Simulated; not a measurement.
{"material": "amorphous SiO₂/largely crystalline HfO₂ with an oxide layer of 75% Pm and 25% Ce", "family": "dipole layers between amorphous silica and largely crystalline hafnia", "design": {"dopant": "Ce", "codopant": "Pm", "share": 75}, "added_cations_1e14_per_cm2": {"Ce": 1.81, "Pm": 5.44}, "method": "Learned potentials made this structure. NEP89 quenched the two films, and PET-MAD relaxed them, and then, with every mass set to 25 u, melted the middle of the stack at 5000 K, held it at 3200 K for 4.5 ps, cooled it to 1400 K in 9 ps and then to 100 K, and relaxed it. r²SCAN in our DFT code at 500 eV (PAW, Γ point, dipole correction) then relaxed it for up to 12 steps, towards 0.12 eV/Å. Atoms tagged 0 stayed where the potentials put them, and those tagged 2 moved as one body. The undoped stacks' and crystalline oxides' values were calculated beforehand in our DFT code, with the same PAW files. A threshold shift is the vacuum step of a blank, which is the same stack with a layer of HfO₂, less this stack's. The learned potential is poor for open 4f shells, so it melted La in place of Pm, and only the DFT relaxation tells the two apart. There Pm is trivalent, with its 4f electrons held in the core, so their levels are left out of the gap.", "check_against_measurements": "This method missed its check: for six elements, differences between mean shifts were 0.32 V off, where 0.25 was allowed and predicting no change gives 0.44. That supports a large change's direction, and not its size. The other quantities are unchecked. No measured shift was compared for Ce. No measured shift was compared for Pm.", "limits": "There is no silicon channel, gate metal or fixed charge, and the layer was put at the interface by hand. The potentials have no explicit long-range electrostatics. PET-MAD's energies favour large dipoles more than r²SCAN's do, so it probably exaggerates differences between layers. The slab's free faces can set its gap. The melt's height is fixed by an assumed volume for each oxide, which the added thickness mostly repeats.", "note": "This is one small glass. Its step scatters from glass to glass by 0.6 to 1.2 V, depending on the layer, so only the mean of many is a prediction. A state's shares are as our DFT code divides it among the atoms, and another division would give other shares.", "caution": "Some of these results are doubtful; see the notes after them.", "zero_of_the_shifts": "The blank only adds HfO₂ to HfO₂, which should shift nothing, yet its vacuum step lies 0.26 ± 0.05 V from that of the stack with no layer, for an unknown cause. So the zero of these shifts is unsure by about that much, and those from the blank were mostly more negative than the measured ones.", "threshold_shift_of_all_cells_V": {"mean": -0.546, "standard_error": 0.064, "cells": 127, "mean_from_the_stack_with_no_layer": -0.279}, "r2SCAN": {"vacuum_step_hafnia_less_silica_eV": -1.176, "slab_gap_eV": 1.906, "highest_filled_state_shares": {"O": 0.94, "Si": 0.0, "Hf": 0.03, "Pm": 0.01, "Ce": 0.01}, "lowest_empty_state_shares": {"O": 0.04, "Si": 0.0, "Hf": 0.0, "Pm": 0.0, "Ce": 0.95}, "threshold_shift_V": -0.526, "largest_force_left_eV_per_angstrom": 0.144, "dopants": {"Ce": {"effective_coordination_number": 5.6, "oxygen_bond_angstrom": 2.257, "share_of_its_oxygens_on_Si": 0.42, "share_of_its_oxygens_on_Hf": 0.33}, "Pm": {"effective_coordination_number": 5.53, "oxygen_bond_angstrom": 2.39, "share_of_its_oxygens_on_Si": 0.5, "share_of_its_oxygens_on_Hf": 0.46}}, "Si_O_Si_bridges": 41, "oxygens_on_one_Si": 14, "O_O_bonds": 0}, "structure_from_the_learned_potentials": {"cell_angstrom": [10.5, 10.5, 29.0], "elements": "O O O O O Si Si Si Si O Si Si O O O O O O O O Si Si O O Si Si O O O O Si O O Si Si O O Si O O Si Si Si Si O Si O O O O O O Si Si O O O Si O O O O O Si O O O O O Si O O Hf O Hf Hf Hf Hf O O O O O O O O O O O Hf O O O O O O O O O O O O O O Hf Hf Hf O O O O O Hf Hf Hf O O O O O Hf Hf Hf Hf Hf Hf O Hf O Hf Hf O O O O O Hf Hf O O Hf O O O O Pm O Ce O O Pm O O O O O Pm Pm Ce O O Pm O O Pm", "tags": "011010011110010011100101011000111100001111111011100001110000000000111001221111211121211221222121121212211212212121211212122122221122111121222112111111111111111111111", "positions_angstrom": [[1.5, 6.109, 8.411], [1.613, 2.108, 12.093], [8.693, 8.853, 11.434], [9.453, 1.032, 5.084], [3.678, 9.518, 15.726], [4.208, 8.184, 6.089], [9.647, 2.476, 5.879], [5.034, 8.649, 15.696], [4.614, 8.5, 12.818], [3.753, 9.734, 10.488], [7.018, 4.429, 9.334], [3.072, 6.487, 8.278], [7.533, 4.379, 7.78], [9.585, 5.318, 11.999], [8.498, 3.562, 5.466], [2.8, 2.696, 7.403], [2.053, 1.528, 9.622], [0.488, 3.699, 10.292], [4.973, 5.025, 11.704], [9.347, 2.106, 7.442], [7.524, 4.675, 6.194], [9.684, 4.646, 10.559], [7.769, 8.031, 7.523], [3.201, 3.588, 10.561], [6.704, 9.218, 7.553], [0.123, 6.911, 8.746], [6.37, 9.517, 15.856], [3.265, 4.152, 5.319], [8.193, 6.123, 5.81], [9.105, 8.671, 5.283], [1.774, 2.795, 10.666], [6.482, 5.934, 9.81], [9.257, 0.219, 9.551], [5.951, 0.871, 12.192], [9.963, 10.041, 5.596], [0.976, 9.902, 5.076], [5.645, 8.907, 6.368], [2.952, 1.328, 8.268], [6.13, 0.469, 10.637], [5.752, 3.462, 9.75], [1.498, 4.494, 15.429], [5.129, 6.333, 10.668], [9.815, 9.434, 10.43], [4.743, 3.522, 11.043], [9.672, 5.845, 9.458], [2.338, 2.895, 5.847], [1.02, 10.226, 16.467], [3.813, 6.573, 9.756], [9.478, 4.882, 18.013], [3.351, 7.867, 7.442], [0.69, 3.065, 5.714], [9.98, 10.101, 7.218], [4.397, 5.188, 5.957], [5.028, 10.242, 9.669], [5.854, 9.074, 8.924], [2.339, 5.884, 15.765], [5.934, 4.643, 5.754], [2.359, 10.478, 5.691], [3.961, 5.355, 7.526], [3.424, 9.337, 5.269], [2.252, 0.192, 7.323], [2.692, 1.472, 5.097], [4.458, 0.77, 8.532], [8.807, 7.499, 6.416], [10.143, 7.243, 7.279], [4.354, 6.725, 5.342], [0.401, 10.074, 11.449], [8.268, 3.891, 10.223], [7.222, 1.037, 13.13], [9.003, 0.622, 7.999], [7.481, 0.161, 7.57], [5.407, 7.609, 11.665], [3.966, 4.989, 23.495], [5.116, 3.238, 23.92], [8.006, 8.392, 19.782], [5.426, 3.22, 18.329], [0.315, 6.735, 18.562], [2.879, 8.551, 19.862], [10.366, 3.248, 23.924], [1.664, 8.347, 18.239], [6.804, 4.984, 18.195], [1.462, 5.062, 18.473], [2.674, 3.246, 23.871], [9.295, 6.696, 19.89], [5.437, 4.99, 22.106], [9.499, 8.95, 18.544], [4.098, 3.276, 19.96], [5.436, 8.491, 22.103], [10.363, 10.247, 23.919], [0.334, 3.216, 18.599], [7.921, 10.246, 23.869], [7.963, 8.495, 21.912], [5.437, 1.493, 22.101], [9.676, 1.311, 18.584], [2.671, 10.243, 23.866], [1.45, 10.219, 20.215], [0.836, 3.448, 16.544], [2.715, 1.498, 21.911], [9.314, 3.322, 20.006], [2.714, 8.497, 21.907], [4.01, 10.141, 19.763], [5.113, 10.242, 23.916], [5.111, 6.74, 23.918], [8.276, 3.389, 15.45], [9.13, 5.026, 15.948], [1.302, 10.248, 22.393], [3.108, 1.454, 19.739], [7.964, 4.994, 21.914], [10.362, 6.744, 23.92], [4.252, 4.99, 18.016], [7.919, 6.748, 23.869], [0.164, 5.051, 14.674], [6.555, 3.242, 22.394], [8.02, 1.631, 19.729], [1.305, 3.248, 22.395], [8.802, 0.04, 15.643], [7.274, 10.256, 20.187], [7.966, 1.497, 21.913], [4.075, 6.891, 19.728], [7.923, 3.245, 23.871], [2.959, 5.016, 19.778], [3.964, 8.491, 23.492], [9.214, 8.495, 23.497], [8.149, 4.952, 19.748], [6.551, 6.742, 22.395], [9.217, 4.994, 23.498], [2.67, 6.747, 23.862], [3.969, 1.492, 23.495], [1.572, 6.774, 20.319], [0.504, 10.28, 18.352], [6.552, 10.243, 22.394], [0.186, 8.497, 22.107], [6.993, 1.909, 18.056], [1.673, 1.56, 18.28], [7.926, 6.451, 15.182], [1.577, 3.244, 20.239], [9.218, 1.497, 23.498], [5.605, 6.594, 18.442], [0.187, 1.5, 22.108], [2.715, 4.992, 21.909], [1.3, 6.746, 22.391], [10.207, 7.098, 16.65], [6.76, 3.278, 20.226], [0.185, 4.996, 22.105], [5.317, 3.231, 16.208], [6.981, 1.569, 15.693], [4.157, 1.676, 17.971], [8.471, 8.542, 16.213], [5.204, 7.857, 14.206], [9.699, 8.468, 14.168], [1.597, 8.28, 15.27], [1.508, 0.06, 13.936], [7.082, 7.971, 18.058], [2.71, 3.571, 14.824], [4.892, 7.323, 16.658], [6.748, 6.704, 20.261], [9.609, 0.18, 13.457], [4.51, 5.102, 15.404], [2.42, 0.036, 12.06], [4.98, 10.148, 12.84], [5.015, 2.278, 12.093], [2.668, 1.395, 16.069], [3.014, 8.414, 12.899], [0.134, 8.283, 9.601], [8.452, 7.007, 12.847]]}, "structure_after_r2SCAN": {"cell_angstrom": [10.5, 10.5, 29.0], "elements": "O O O O O Si Si Si Si O Si Si O O O O O O O O Si Si O O Si Si O O O O Si O O Si Si O O Si O O Si Si Si Si O Si O O O O O O Si Si O O O Si O O O O O Si O O O O O Si O O Hf O Hf Hf Hf Hf O O O O O O O O O O O Hf O O O O O O O O O O O O O O Hf Hf Hf O O O O O Hf Hf Hf O O O O O Hf Hf Hf Hf Hf Hf O Hf O Hf Hf O O O O O Hf Hf O O Hf O O O O Pm O Ce O O Pm O O O O O Pm Pm Ce O O Pm O O Pm", "tags": "011010011110010011100101011000111100001111111011100001110000000000111001221111211121211221222121121212211212212121211212122122221122111121222112111111111111111111111", "positions_angstrom": [[1.5, 6.109, 8.411], [1.251, 2.167, 11.988], [8.94, 9.013, 11.601], [9.453, 1.032, 5.084], [4.024, 10.076, 15.548], [4.208, 8.184, 6.089], [9.647, 2.476, 5.879], [5.328, 9.12, 15.536], [4.731, 8.638, 12.765], [3.882, 9.777, 10.53], [6.948, 4.45, 9.313], [3.072, 6.487, 8.278], [7.533, 4.379, 7.78], [9.773, 5.234, 11.895], [8.498, 3.562, 5.466], [2.8, 2.696, 7.403], [2.084, 1.524, 9.633], [0.398, 3.671, 9.999], [4.914, 5.052, 11.667], [9.347, 2.106, 7.442], [7.524, 4.675, 6.194], [9.639, 4.625, 10.446], [7.769, 8.031, 7.523], [3.075, 3.594, 10.631], [6.704, 9.218, 7.553], [0.109, 6.887, 8.738], [6.702, 9.945, 15.588], [3.265, 4.152, 5.319], [8.193, 6.123, 5.81], [9.105, 8.671, 5.283], [1.624, 2.819, 10.584], [6.414, 5.958, 9.744], [9.327, 0.223, 9.55], [6.082, 1.014, 12.106], [9.963, 10.041, 5.596], [0.976, 9.902, 5.076], [5.645, 8.907, 6.368], [2.952, 1.328, 8.268], [6.249, 0.585, 10.549], [5.648, 3.5, 9.697], [1.741, 5.067, 15.208], [5.108, 6.363, 10.656], [9.968, 9.484, 10.451], [4.65, 3.571, 11.001], [9.59, 5.836, 9.364], [2.338, 2.895, 5.847], [1.379, 10.77, 16.345], [3.776, 6.597, 9.759], [9.81, 5.436, 17.912], [3.351, 7.867, 7.442], [0.69, 3.065, 5.714], [9.98, 10.101, 7.218], [4.397, 5.188, 5.957], [5.117, 10.3, 9.662], [5.887, 9.088, 8.938], [2.585, 6.445, 15.535], [5.934, 4.643, 5.754], [2.359, 10.478, 5.691], [3.961, 5.355, 7.526], [3.424, 9.337, 5.269], [2.252, 0.192, 7.323], [2.692, 1.472, 5.097], [4.458, 0.77, 8.532], [8.807, 7.499, 6.416], [10.143, 7.243, 7.279], [4.354, 6.725, 5.342], [0.681, 10.09, 11.343], [8.179, 3.91, 10.226], [7.347, 1.365, 13.003], [9.003, 0.622, 7.999], [7.481, 0.161, 7.57], [5.365, 7.636, 11.64], [4.358, 5.522, 23.297], [5.508, 3.771, 23.722], [8.359, 8.934, 19.572], [5.789, 3.683, 18.027], [0.688, 7.241, 18.404], [3.262, 9.064, 19.662], [10.758, 3.781, 23.726], [2.005, 8.884, 18.077], [7.168, 5.491, 17.976], [1.846, 5.567, 18.267], [3.066, 3.779, 23.672], [9.653, 7.261, 19.709], [5.828, 5.522, 21.908], [9.798, 9.561, 18.331], [4.47, 3.775, 19.695], [5.827, 9.024, 21.905], [10.754, 10.78, 23.72], [0.662, 3.752, 18.446], [8.313, 10.778, 23.671], [8.355, 9.028, 21.714], [5.829, 2.026, 21.903], [10.035, 1.869, 18.429], [3.063, 10.776, 23.668], [1.841, 10.781, 20.017], [0.872, 4.188, 16.318], [3.107, 2.031, 21.713], [9.67, 3.856, 19.849], [3.105, 9.03, 21.708], [4.369, 10.665, 19.541], [5.505, 10.775, 23.718], [5.503, 7.273, 23.72], [8.611, 3.82, 15.298], [9.48, 5.398, 15.851], [1.693, 10.781, 22.195], [3.461, 1.973, 19.512], [8.356, 5.527, 21.716], [10.754, 7.277, 23.722], [4.614, 5.496, 17.781], [8.311, 7.281, 23.671], [0.433, 5.658, 14.38], [6.947, 3.775, 22.196], [8.356, 2.158, 19.521], [1.697, 3.781, 22.197], [9.116, 0.546, 15.34], [7.619, 10.79, 20.008], [8.358, 2.03, 21.715], [4.44, 7.388, 19.543], [8.315, 3.778, 23.673], [3.333, 5.514, 19.577], [4.356, 9.024, 23.294], [9.606, 9.028, 23.299], [8.494, 5.485, 19.569], [6.943, 7.274, 22.196], [9.609, 5.527, 23.3], [3.062, 7.28, 23.664], [4.361, 2.024, 23.296], [1.949, 7.287, 20.124], [0.847, 10.832, 18.198], [6.944, 10.776, 22.196], [0.578, 9.03, 21.909], [7.348, 2.36, 17.807], [2.018, 2.156, 18.032], [8.396, 6.903, 14.968], [1.944, 3.774, 20.052], [9.61, 2.03, 23.3], [5.983, 7.099, 18.272], [0.579, 2.033, 21.909], [3.107, 5.524, 21.711], [1.692, 7.278, 22.193], [10.588, 7.655, 16.522], [7.128, 3.795, 20.004], [0.577, 5.529, 21.907], [5.693, 3.717, 15.947], [7.332, 2.023, 15.463], [4.495, 2.148, 17.712], [8.842, 9.044, 16.003], [5.335, 8.08, 14.187], [10.284, 8.946, 14.139], [1.906, 8.824, 15.203], [1.79, 0.462, 13.867], [7.444, 8.476, 17.852], [2.954, 4.048, 14.803], [5.148, 7.878, 16.599], [7.113, 7.225, 20.065], [9.944, 0.532, 13.202], [4.708, 5.665, 15.393], [2.638, 0.265, 12.019], [5.206, 10.248, 12.762], [4.942, 2.279, 12.005], [3.026, 1.801, 15.912], [3.13, 8.662, 12.964], [0.131, 8.23, 9.638], [9.433, 7.147, 12.939]]}, "notes_on_the_results": {"known_limit": "Where our DFT code holds a lanthanide's 4f shell in the core, it uses pslibrary's PAW files with an added f projector. That projector was set by agreement with VASP, so a repeat in VASP isn't wholly independent. "}, "run_times": ["melt and quench of 2 cells with the learned potential PET-MAD, 64 runs (165 atoms): 2,588 to 6,067 s each on 4 vCPUs (AMD EPYC, Intel Xeon).", "r²SCAN relaxation in our DFT code, 128 runs (165 atoms): 529 to 2,604 s each on 16 vCPUs (AMD EPYC, Intel Xeon).", "HSE06 single point in our DFT code, 4 runs (165 atoms): 817 to 1,322 s each on 16 vCPUs (AMD EPYC, Intel Xeon)."]}